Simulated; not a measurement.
{"formula": "Rb2CdNp3O12", "space_group": "P-1", "property": "magnetic ground state among collinear orders", "method": {"name": "r²SCAN+U (U = 1 eV on Np)", "program": "dft", "known_error": "Our tests don't give its error for the magnetic order of a compound of Np or Pu, and it can choose the wrong order, or give one to a crystal that really has none."}, "notes": ["The moments are spins alone, and a site's is that within a sphere whose radius is about 0.4 of its atom's shortest bond.", "A label such as Np3 counts that element's sites, in the structure's order.", "The values with spin–orbit coupling rest on a further run, with no atom moved and the spins started along c. All the others leave it out. A small change in an actinide's spin doesn't show that the coupling matters little.", "The moments on neptunium are the spins alone, without the orbital moment, which opposes the spin and is usually as large or larger. The real moments on neptunium, and their order, may be quite different, or they may vanish.", "With spin–orbit coupling a gap in r²SCAN+U is usually too narrow, so it needn't be nearer the real one than the gap without.", "With a U, an order of the f orbitals can distort a crystal far more than it really does."], "caution": "Some of these results are doubtful; see the notes after them.", "structure": {"cell": {"a": 7.516, "b": 7.642, "c": 7.681, "alpha": 63.2, "beta": 63.54, "gamma": 63.62}, "sites": [["Rb", "2i", 0.4581, 0.3559, 0.3285], ["Cd", "1a", 0, 0, 0], ["Np", "1b", 0, 0, 0.5], ["Np", "1c", 0, 0.5, 0], ["Np", "1d", 0.5, 0, 0], ["O", "2i", 0.0696, 0.6748, 0.7079], ["O", "2i", 0.0768, 0.0688, 0.6542], ["O", "2i", 0.0862, 0.6545, 0.0617], ["O", "2i", 0.2929, 0.9249, 0.3336], ["O", "2i", 0.322, 0.303, 0.9294], ["O", "2i", 0.341, 0.9295, 0.9229]], "relaxed_in": "r²SCAN+U (U = 1 eV on Np)", "starting_structure": "a calculated one from the Alexandria database"}, "values": {"magnetic_order": "ferromagnetic", "kind_of_order_is_decided_in_this_method": false, "net_moment_μB_per_formula_unit": 1.0, "magnetisation_T": 0.035, "site_moments_μB": {"Np3": 0.92, "O5": -0.04, "O6": -0.04}, "with_spin_orbit": {"sizes_of_spin_moments_μB": {"Np": {"from": 0.01, "to": 0.85}}, "net_spin_moment_μB_per_formula_unit": 0.95}, "without_it_on_the_same_k_points": {"sizes_of_spin_moments_μB": {"Np": {"from": 0.01, "to": 0.92}}, "net_spin_moment_μB_per_formula_unit": 1.0}, "list_of_orders": [{"order": "parallel spins", "energy_meV_per_magnetic_atom": 0}, {"order": "spins opposed in all of the Np3–Np3 pairs at 7.52 Å, all at 7.64 Å and all at 7.68 Å", "energy_meV_per_magnetic_atom": 0.0}, {"order": "spins opposed in all of the Np3–Np3 pairs at 7.52 Å, all at 7.64 Å and none at 7.68 Å", "energy_meV_per_magnetic_atom": 0.1}, {"order": "spins opposed in none of the Np3–Np3 pairs at 7.52 Å, none at 7.64 Å and all at 7.68 Å", "energy_meV_per_magnetic_atom": 0.1}]}, "ground_state": {"method": "r²SCAN+U", "program": "dft", "energy_above_hull_meV_per_atom": 71}, "notes_on_the_results": {"notes": ["By their coarse meshes of k-points, the list's energies can be several meV off.", "The crystal's relaxation moved far from the starting structure.", "The crystal's relaxation began in space group R-3m with 18 atoms in the primitive cell, and didn't keep that symmetry.", "The magnetic order is undecided, since the lowest states are too close to rank with confidence. One of them has opposed spins and no net moment, and the values are for another. The spins lie 7.5 Å or more apart and hardly couple, so they would be paramagnetic at all but the lowest temperatures.", "This is the lowest state found from nine collinear starts. The list's distances and energies, per magnetic atom, are from rougher runs with fewer k-points, on the structure relaxed from parallel spins. With the full k-points, and relaxed only where that promised a gain, the best other state lies within 0.1 meV per magnetic atom of it. The list leaves out further states, from +0.2 up. The atoms that count as magnetic here are 1/3 of the Np.", "The electrons with a U may settle in several states, and this is the lowest that a search found in this cell. The orbitals with a U have less symmetry than the starting structure, and the atoms were free to follow."]}}